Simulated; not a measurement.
{"formula": "Cs2GeS3", "space_group": "C2/m", "property": "electric field gradients and quadrupole couplings", "method": {"name": "r²SCAN+rVV10", "program": "dft", "known_error": "In our tests on 74 crystals, 83 quadrupole couplings of various elements lay typically 10% from the measured ones, and within 25% four times in five, though small ones can be far off."}, "notes": ["The gradients are for atoms at rest. Vzz is the tensor's principal value of largest size. A coupling is the size of eQVzz/h, for the isotope's tabulated quadrupole moment Q (Stone, IAEA, INDC(NDS)-0833, 2021). A site's number counts its element's sites in the structure's order.", "The remaining notes are on the crystal's structure and ground state.", "The gap in r²SCAN+rVV10 is typically 20 to 30% too narrow, by our tests."], "caution": "Some of these results are doubtful; see the notes after them.", "values": {"sites": {"Cs1": {"Vzz_1e21_V_per_m2": 8.41, "asymmetry": 0.21, "isotope": "133Cs", "quadrupole_coupling_size_MHz": 0.697, "highest_NQR_line_MHz": 0.149}, "Cs2": {"Vzz_1e21_V_per_m2": 5.23, "asymmetry": 0.02, "isotope": "133Cs", "quadrupole_coupling_size_MHz": 0.434, "highest_NQR_line_MHz": 0.093}, "Ge": {"Vzz_1e21_V_per_m2": -9.39, "asymmetry": 0.83, "isotope": "73Ge", "quadrupole_coupling_size_MHz": 44.5, "highest_NQR_line_MHz": 6.98}, "S1": {"Vzz_1e21_V_per_m2": -14.3, "asymmetry": 0.57, "Vzz_axis": "at 90° to its shortest bond (to Ge)", "isotope": "33S", "quadrupole_coupling_size_MHz": 24.0, "highest_NQR_line_MHz": 12.6}, "S2": {"Vzz_1e21_V_per_m2": 16.3, "asymmetry": 0.17, "Vzz_axis": "towards a neighbouring Ge", "isotope": "33S", "quadrupole_coupling_size_MHz": 27.4, "highest_NQR_line_MHz": 13.8}, "S3": {"Vzz_1e21_V_per_m2": 17.0, "asymmetry": 0.13, "Vzz_axis": "along c (towards a neighbouring Ge)", "isotope": "33S", "quadrupole_coupling_size_MHz": 28.5, "highest_NQR_line_MHz": 14.3}}}, "structure": {"cell": {"a": 13.686, "b": 7.159, "c": 9.911, "beta": 124.47}, "sites": [["Cs", "4i", 0.0798, 0, 0.3576], ["Cs", "4i", 0.2996, 0, 0.1834], ["Ge", "4i", 0.3847, 0, 0.8189], ["S", "4g", 0, 0.2659, 0], ["S", "4i", 0.2111, 0, 0.7753], ["S", "4i", 0.3913, 0, 0.6065]], "relaxed_in": "r²SCAN+rVV10", "starting_structure": "a calculated one from the Open Quantum Materials Database"}, "ground_state": {"method": "r²SCAN+rVV10", "program": "dft", "energy_above_hull_meV_per_atom": 0, "magnetic_order": "none"}, "notes_on_the_results": {"notes": ["By Löwdin's projections, S1's p orbital along the axis of Vzz holds 1.78 electrons, and the two across it 1.40 each on average; S2's p orbital along the axis of Vzz holds 1.27 electrons, and the two across it 1.70 each on average; S3's p orbital along the axis of Vzz holds 1.26 electrons, and the two across it 1.70 each on average. These counts move charge from anions to cations, so they compare only between sites with like neighbours, and to about 0.03 electron. In our tests such counts followed large changes of a gradient, but not always those of about 10%.", "Where the asymmetry is near 1, Vzz's sign and axis say little.", "The remaining notes are on the crystal's structure and ground state.", "The crystal's relaxation began in space group P-1 with 12 atoms in the primitive cell, and ended within 0.03 Å of the higher symmetry of space group C2/m."]}, "run_times": {"this_property": ["r²SCAN+rVV10 single point with electric field gradients (12 atoms, 120 k-points): 17 s on 16 vCPUs (Intel Xeon).", "r²SCAN+rVV10 single point (12 atoms, 120 k-points): 8 s on 16 vCPUs (AMD EPYC).", "Together these used 6.7 vCPU-minutes."]}}